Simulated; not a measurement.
{"formula": "Ti5S8", "space_group": "C2/m", "property": "surface energy and work function", "of": {"face": "(2 0 -1)", "termination": "half a plane of Ti, with 4 S at 1.45 Å beneath it as cut"}, "method": {"name": "r²SCAN on a slab", "program": "dft", "known_error": "In our r²SCAN tests on four faces of Fe and Ni, work functions were 0.25 to 1.0 eV too low, and Fe's mean surface energy matched measurement; other magnets' are untested."}, "notes": ["The slab was started in the crystal's magnetic order, and no other was tried at the face.", "The surface stress is rough: in our test on one face of a metal, it went from 0.8 to 1.9 N/m with the mesh and the thickness.", "The cut leaves half of one plane on each side, and a face that ends in a whole plane can have very different values.", "The cut breaks 7.3 Ti–S (2.45 to 2.46 Å) and 2.4 Ti–Ti (2.89 Å) bonds per nm², for the two new faces together.", "The slab is bare and stoichiometric. A learned potential (PET-OMat) chose its cut and starting positions, from which r²SCAN relaxed it. A reconstruction may have been missed, and no other thickness was tried."], "caution": "The crystal's structure or ground state is in some doubt; see the notes after the results.", "structure": {"cell": {"a": 11.538, "b": 6.882, "c": 8.232, "beta": 133.81}, "sites": [["Ti", "2a", 0, 0, 0], ["Ti", "4h", 0, 0.2644, 0.5], ["Ti", "4i", 0.2559, 0, 0.0108], ["S", "4i", 0.0352, 0, 0.3304], ["S", "4i", 0.4587, 0, 0.6671], ["S", "8j", 0.2082, 0.2491, 0.1697]], "relaxed_in": "r²SCAN", "starting_structure": "a calculated one from the Materials Project", "slab": {"atoms": 52, "thickness_A": 11.5, "surface_cell": {"a": 6.88, "b": 11.88, "gamma": 90.0}}}, "values": {"surface_energy_J_per_m2": 0.63, "work_function_eV": 4.05, "tensile_surface_stress_averaged_over_directions_N_per_m": -0.5, "outer_atoms_move_out_from_slab_middle_A": {"Ti": -0.43}}, "ground_state": {"method": "r²SCAN", "program": "dft", "energy_above_hull_meV_per_atom": 2, "magnetic_order": "antiferromagnetic", "kind_of_order_is_decided_in_this_method": false}, "notes_on_the_results": {"notes": ["Another cut of this face gives 0.69 J/m², as the mean of its two sides.", "The remaining notes are on the crystal's structure and ground state.", "Learned potentials relaxed some other structures of this formula and put them higher, and DFT didn't calculate them, so one may still be lower.", "The magnetic order is undecided, since the lowest states are too close to rank with confidence. Only some starts reach its moments, and DFT often gives such a metal moments that the real one lacks, so this one's may not be real."]}, "run_times": {"this_property": ["The learned potential PET-OMat, first guess at the structure, which DFT may not use (26 atoms): 8 s on 4 vCPUs (AMD EPYC).", "The learned potential PET-OMat, screening and relaxations of candidate slabs, 4 runs: from 44 s (at most 96 atoms, 1 face) to 4.6 min (at most 96 atoms, 7 faces) on 16 vCPUs, summing to 10 min.", "r²SCAN relaxation in a fixed cell, 4 runs (spin-polarised, cell with vacuum): from 80 s (26 atoms, 36 k-points, 5 steps) to 3.3 min (52 atoms, 24 k-points, 4 steps) on 16 vCPUs (AMD EPYC), summing to 10 min.", "r²SCAN single point, 7 runs (spin-polarised): from 64 s (26 atoms, 81 k-points, cell with vacuum) to 3.4 min (26 atoms, 480 k-points) on 16 vCPUs (AMD EPYC), summing to 16 min.", "Together these used 9.8 vCPU-hours.", "These runs were for 4 cuts of its faces together."]}}